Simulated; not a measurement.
{"material": "amorphous Zr₅₃La₄₇ oxynitride with 30% N", "family": "amorphous high-κ oxides", "design": {"base": "La", "second": "Zr", "second_percent": 53, "third": null, "third_percent": 0, "fourth": null, "fourth_percent": 0, "nitrogen": 30}, "nominal_atomic_percent": {"La": 18.54, "N": 18.16, "O": 42.38, "Zr": 20.91}, "method": "One cell of this glass, which learned potentials quenched from the melt and DFT then relaxed. One cell's values scatter about the glass's. Springs kept the hot anions from pairing. So fast a quench leaves more disorder than a real glass has, and the composition may really crystallise or unmix. VASP then calculated the cells in r²SCAN+rVV10 at one k-point, without spin. A cell counts as relaxed if no force is over 0.15 eV/Å. A learned potential proposes how the ions follow a strain or a field, and directions in which it slides are pinned. That can leave one cell's modulus a fifth too high. The moduli are Voigt's averages, an upper bound. Neighbours are counted within 1.32 times the cation's usual distance to its three nearest anions, and their means are over the cations. The mean bond length averages each kind of bond's median. The formation energy is from the elements' crystals and molecules, whose runs had their own cutoff and k-meshes, with no correction. The electrons' responses are plain r²SCAN's. The spectrum is of independent electrons on a finer mesh, with the empty bands raised by HSE06's shift. Tauc's line is fitted where α is 30,000 to 200,000 per cm, and no gap is given where it ends well below the cells' lowest transitions. The index is at 633 nm, from ε∞ in a finite field, with that spectrum's dispersion.", "check_against_measurements": {"summary": "Against measurements on dense films and bulk glasses of oxides and oxynitrides, this method's mean error, and its root-mean-square error in a change, were: density 1% low and 5% (45 cases); Young's modulus 18% low and 21% (29 cases); index 1% high and 3% (34 cases); dielectric constant κ 3% low and 37% (76 cases); Tauc gap 13% low and 23% (31 cases, and 1 with no value). Over amorphous materials of all sorts, they were 1% high and 2% for 50 bond lengths, and 1% high and 13% for 53 coordination numbers. No formation energy or thermal conductivity was compared.", "properties": {"density": {"bar": "met", "least_change_taken_as_resolved": "12%"}, "Young's modulus": {"bar": "missed, with an error in a change of 21% (23% among films), against a bar of 11% and 64% for predicting no change", "least_change_taken_as_resolved": "26%"}, "refractive index": {"bar": "missed, with an error in a change of 4.1% among films, against a bar of 3.5% and 19% for predicting no change", "least_change_taken_as_resolved": "7%"}, "dielectric constant κ": {"bar": "missed, with an error in a change of 37% (45% among films), against a bar of 15% and 90% for predicting no change", "least_change_taken_as_resolved": "57%"}, "Tauc gap": {"bar": "missed, with an error in a change of 23%, against a bar of 9% and 39% for predicting no change", "least_change_taken_as_resolved": "26%"}, "mean bond length": {"bar": "missed, with an error in a change of 2.7% among films, against a bar of 2% and 22% for predicting no change", "least_change_taken_as_resolved": "4%"}, "mean coordination number": {"bar": "missed, with an error in a change of 13% (15% among films), against a bar of 10% and 69% for predicting no change", "least_change_taken_as_resolved": "17%"}}}, "known_limit": "In the comparison with measurements, five of nine films with much La or Zr had a calculated κ of 1.6 to 1.8 times the measured one, though two of LaLuO₃ had a third too little. So a rise in κ that comes from adding either may not be real.", "atoms_in_the_cell": {"La": 19, "N": 17, "O": 43, "Zr": 20}, "density_g_per_cm3": 5.848, "youngs_modulus_gpa": 89.658, "mean_coordination": 6.077, "mean_bond_length_angstrom": 2.322, "formation_energy_ev_per_atom": -3.057, "static_dielectric_constant": 25.768, "refractive_index": 2.344, "tauc_gap_ev": 2.935, "bulk_modulus_gpa": 84.163, "shear_modulus_gpa": 33.898, "electronic_dielectric_constant": 5.157, "hse06_gap_between_levels_at_gamma_ev": 3.006, "failures": [], "structure_from_the_learned_potential": {"cubic_cell_side_angstrom": 11.526, "positions_angstrom": {"La": [[8.641, 5.675, 7.015], [3.905, 5.926, 9.765], [5.651, 2.437, 9.926], [0.353, 8.449, 3.905], [8.03, 1.306, 0.859], [3.922, 9.479, 3.498], [2.028, 1.161, 8.998], [7.728, 10.557, 9.289], [9.907, 3.738, 10.708], [8.094, 7.163, 10.196], [1.522, 8.912, 9.035], [4.467, 11.011, 6.928], [7.433, 8.953, 1.898], [0.942, 4.799, 8.193], [10.256, 0.167, 3.379], [2.041, 1.398, 4.433], [4.596, 9.429, 10.548], [4.494, 4.028, 6.635], [0.59, 6.816, 0.51]], "N": [[7.872, 6.297, 0.822], [8.197, 1.275, 3.296], [4.696, 5.158, 0.404], [0.829, 3.732, 4.142], [6.867, 4.681, 3.036], [11.197, 1.322, 5.685], [9.775, 4.225, 3.56], [8.044, 1.662, 8.677], [10.466, 9.962, 5.1], [8.567, 3.307, 6.031], [5.907, 2.476, 1.498], [4.278, 5.223, 3.417], [2.427, 7.283, 4.336], [3.707, 7.775, 8.271], [7.034, 11.419, 6.211], [6.057, 2.436, 4.815], [7.912, 8.202, 7.108]], "O": [[2.179, 0.34, 6.667], [3.537, 1.654, 11.066], [1.013, 0.223, 11.48], [6.02, 0.352, 10.891], [11.356, 2.698, 8.86], [1.256, 6.46, 9.666], [4.625, 8.685, 5.785], [1.837, 5.462, 2.065], [1.315, 8.936, 6.635], [0.28, 11.229, 8.609], [0.631, 9.114, 11.188], [5.235, 7.688, 2.551], [5.916, 10.957, 2.245], [9.561, 10.938, 7.462], [3.182, 3.777, 8.637], [7.505, 3.514, 10.982], [3.41, 7.528, 11.369], [9.468, 5.5, 9.13], [2.01, 8.233, 1.888], [9.497, 9.165, 10.219], [7.874, 7.187, 3.672], [1.807, 10.526, 3.403], [3.137, 10.695, 9.143], [7.753, 10.035, 4.029], [5.948, 6.052, 6.018], [4.463, 11.435, 4.615], [6.217, 6.349, 8.849], [5.785, 9.671, 8.426], [9.896, 2.542, 1.202], [10.517, 5.162, 0.979], [5.281, 1.946, 7.673], [3.559, 10.578, 1.007], [10.518, 7.369, 2.404], [8.844, 10.668, 1.067], [11.178, 10.147, 1.866], [10.87, 5.072, 6.54], [2.551, 5.528, 6.412], [3.383, 3.255, 4.873], [6.773, 8.974, 11.043], [9.762, 0.561, 10.422], [0.893, 3.406, 0.231], [0.618, 1.644, 2.443], [3.392, 1.837, 2.332]], "Zr": [[2.859, 7.622, 6.312], [6.573, 4.624, 0.919], [1.857, 1.846, 0.803], [10.028, 1.167, 8.5], [7.191, 1.827, 6.799], [6.562, 0.239, 4.136], [8.522, 9.823, 5.948], [9.074, 5.969, 2.477], [11.361, 3.687, 2.249], [3.693, 6.435, 1.66], [4.807, 0.772, 1.095], [10.483, 10.444, 11.382], [6.027, 6.317, 3.982], [7.939, 3.164, 4.016], [2.332, 5.192, 4.224], [1.603, 10.093, 1.301], [0.099, 10.969, 6.511], [10.713, 3.434, 5.356], [4.899, 3.224, 3.253], [5.855, 7.81, 7.423]]}}, "structure_relaxed_by_dft": {"cubic_cell_side_angstrom": 11.524, "positions_angstrom": {"La": [[8.657, 5.691, 7.006], [3.88, 5.913, 9.779], [5.665, 2.434, 9.926], [0.343, 8.454, 3.9], [8.031, 1.28, 0.879], [3.906, 9.471, 3.518], [2.034, 1.176, 9.005], [7.734, 10.555, 9.274], [9.912, 3.718, 10.703], [8.121, 7.153, 10.196], [1.518, 8.905, 9.039], [4.453, 10.989, 6.935], [7.442, 8.946, 1.897], [0.896, 4.813, 8.206], [10.283, 0.196, 3.365], [2.067, 1.386, 4.438], [4.6, 9.421, 10.549], [4.468, 4.039, 6.637], [0.591, 6.821, 0.503]], "N": [[7.881, 6.301, 0.822], [8.206, 1.26, 3.343], [4.717, 5.182, 0.416], [0.832, 3.721, 4.137], [6.863, 4.68, 3.035], [11.192, 1.333, 5.703], [9.773, 4.193, 3.563], [8.024, 1.617, 8.668], [10.468, 9.981, 5.087], [8.55, 3.325, 6.049], [5.937, 2.469, 1.498], [4.279, 5.247, 3.446], [2.447, 7.311, 4.32], [3.697, 7.756, 8.264], [7.022, 11.4, 6.242], [6.038, 2.403, 4.789], [7.918, 8.187, 7.121]], "O": [[2.185, 0.34, 6.655], [3.548, 1.663, 11.049], [1.033, 0.233, 11.46], [6.017, 0.356, 10.885], [11.344, 2.709, 8.826], [1.217, 6.476, 9.685], [4.636, 8.652, 5.783], [1.841, 5.458, 2.068], [1.314, 8.926, 6.633], [0.264, 11.228, 8.607], [0.654, 9.123, 11.195], [5.237, 7.701, 2.547], [5.946, 10.979, 2.233], [9.557, 10.929, 7.445], [3.121, 3.775, 8.615], [7.514, 3.512, 10.963], [3.361, 7.513, 11.36], [9.522, 5.497, 9.128], [2.023, 8.244, 1.898], [9.526, 9.154, 10.206], [7.892, 7.161, 3.709], [1.779, 10.54, 3.419], [3.145, 10.695, 9.144], [7.685, 9.988, 4.049], [5.944, 6.032, 6.031], [4.456, 11.416, 4.627], [6.207, 6.34, 8.862], [5.781, 9.645, 8.44], [9.887, 2.544, 1.228], [10.524, 5.161, 0.981], [5.263, 1.962, 7.668], [3.576, 10.571, 1.029], [10.494, 7.373, 2.413], [8.846, 10.646, 1.04], [11.177, 10.164, 1.848], [10.87, 5.117, 6.498], [2.518, 5.531, 6.399], [3.375, 3.282, 4.867], [6.776, 8.958, 11.046], [9.755, 0.59, 10.414], [0.881, 3.405, 0.192], [0.633, 1.642, 2.422], [3.411, 1.848, 2.317]], "Zr": [[2.848, 7.613, 6.303], [6.581, 4.634, 0.914], [1.863, 1.859, 0.789], [10.015, 1.174, 8.463], [7.167, 1.827, 6.807], [6.559, 0.226, 4.136], [8.517, 9.807, 5.939], [9.078, 5.949, 2.484], [11.382, 3.685, 2.234], [3.683, 6.46, 1.68], [4.81, 0.776, 1.082], [10.498, 10.461, 11.353], [6.029, 6.34, 3.993], [7.928, 3.165, 4.036], [2.323, 5.187, 4.223], [1.61, 10.105, 1.307], [0.108, 10.968, 6.509], [10.717, 3.437, 5.36], [4.908, 3.232, 3.242], [5.85, 7.795, 7.43]]}}, "run_times": ["melt and quench on the learned potential PET-MAD-S 1.6 (with VASP's single points, to correct its pressure), 6 runs (99 to 101 atoms): 7,338 to 7,930 s each on 4 vCPUs (AMD EPYC).", "r²SCAN+rVV10 relaxation in VASP, 6 runs (99 to 101 atoms): 747 to 2,180 s each on 16 vCPUs (AMD EPYC).", "r²SCAN response to a field in VASP, 4 runs (99 to 101 atoms): 4,077 to 5,957 s each on 16 vCPUs (AMD EPYC).", "r²SCAN+rVV10 force constants in VASP, 4 runs (99 to 101 atoms): 901 to 1,752 s each on 16 vCPUs (AMD EPYC, Intel Xeon).", "r²SCAN+rVV10 elastic constants in VASP, 5 runs (99 to 101 atoms): 1,180 to 4,144 s each on 16 vCPUs (AMD EPYC, Intel Xeon).", "HSE06 levels in VASP, 4 runs (99 to 101 atoms): 408 to 578 s each on 16 vCPUs (AMD EPYC).", "r²SCAN optical spectrum in VASP, 4 runs (99 to 101 atoms): 1,108 to 1,855 s each on 16 vCPUs (AMD EPYC, Intel Xeon).", "r²SCAN+rVV10 elastic constants in VASP, with no result: 2,363 s on 16 vCPUs (AMD EPYC)."]}